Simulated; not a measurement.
{"formula": "Na3FePd2O6", "space_group": "P-1", "property": "effective masses", "method": {"name": "r²SCAN+U without spin–orbit coupling or phonons, as the bare bands' conductivity masses, averaged over each edge's carriers at 300 K", "program": "The DFT code and BoltzTraP2 26.3.1"}, "notes": ["A carrier's mass is the harmonic mean over directions.", "The distance to the next band is the least at one k-point, among the states within 0.1 eV of the edge.", "The moments are held in their order, which a real crystal may have lost at 300 K. Another order, even of nearly the same energy, can halve or double a heavy mass.", "These masses can depend strongly on the U, and with the same U two codes differed by a quarter in one of our tests. Real carriers in such a crystal may hop as small polarons, which are left out.", "The remaining notes are on the crystal's structure and ground state.", "r²SCAN+U can choose the wrong magnetic order, or give one to a crystal that really has none."], "caution": "Some of these results are doubtful; see the notes after them.", "structure": {"cell": {"a": 5.332, "b": 5.334, "c": 5.535, "alpha": 72.2, "beta": 80.48, "gamma": 63.19}, "sites": [["Na", "1a", 0, 0, 0], ["Na", "2i", 0.3412, 0.3274, 0.004], ["Fe", "1g", 0, 0.5, 0.5], ["Pd", "2i", 0.3314, 0.8324, 0.5013], ["O", "2i", 0.0214, 0.7375, 0.7147], ["O", "2i", 0.309, 0.5894, 0.2897], ["O", "2i", 0.3321, 0.1027, 0.7021]], "relaxed_in": "r²SCAN+U (U = 2.5 eV on Fe)", "starting_structure": "a calculated one from the Alexandria database"}, "values": {"electron_mass_mₑ": 4.3, "electron_masses_by_direction_mₑ": {"at 13° from the normal to the bc plane": 3.0, "at 13° from [01−1]": 4.1, "at 14° from [011]": 8.2}, "electron_density_of_states_mass_mₑ": 5.5, "effective_density_of_conduction_states_at_300_K_per_cm3": 3.2e+20, "distance_to_the_next_conduction_band_of_its_spin_eV": 0.01, "hole_mass_mₑ": 4.1, "hole_masses_by_direction_mₑ": {"at 2° from [1−10]": 1.7, "at 7° from [110]": 9.4, "at 7° from the normal to the ab plane": 34}, "hole_density_of_states_mass_mₑ": 7.6, "effective_density_of_valence_states_at_300_K_per_cm3": 5.3e+20, "distance_to_the_next_valence_band_of_its_spin_eV": 0.15}, "ground_state": {"method": "r²SCAN+U", "program": "dft", "energy_above_hull_meV_per_atom": 79, "magnetic_order": "antiferromagnetic"}, "notes_on_the_results": {"notes": ["The gap of these bands, 0.82 eV, is well under HSE06's, 2.13, but HSE06 can overstate the gaps of such compounds, so either may be the nearer.", "The magnetic cell is twice as large as the crystal's primitive cell. That folds the bands, so the next band can be the same one, brought from another wavevector.", "The remaining notes are on the crystal's structure and ground state.", "The crystal's relaxation began in space group C2/m with 12 atoms in the primitive cell, and didn't keep that symmetry.", "A non-collinear magnetic order, of which none was calculated, is likely to be lower.", "The crystal has moments on Pd, which has no U, and in our tests on such compounds the gap in r²SCAN+U was typically a third of HSE06's."], "on_the_method": {"known_error": "We have no test on magnets or on bands as narrow as its electrons' and holes', whose masses depend strongly on the functional and the U, and whose real carriers often hop as small polarons."}}, "run_times": {"this_property": ["r²SCAN+U single point with band energies, 6 runs (24 atoms, 360 k-points, spin-polarised): from 53 s (bands at 109 k-points) to 2.9 min (bands at 320 k-points) on 16 vCPUs, summing to 12 min.", "BoltzTraP2, band interpolation and Boltzmann transport (24 atoms, 12 bands, 630 irreducible k-points): 10 s on 4 vCPUs (Intel Xeon).", "Together these used 3.1 vCPU-hours."]}}